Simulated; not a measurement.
{"formula": "CaMn4Se8", "space_group": "R-3m", "property": "electric field gradients and quadrupole couplings", "method": {"name": "r²SCAN", "program": "dft", "known_error": "In our tests on 74 crystals, none a known magnet or with a U, 83 quadrupole couplings lay typically 10% from the measured ones, but small ones can be far off, and in four salts with nearly degenerate d orbitals Fe's Mössbauer splittings were mostly 1.6 to 3 times too large."}, "notes": ["The gradients are for atoms at rest. Vzz is the tensor's principal value of largest size. A coupling is the size of eQVzz/h, for the isotope's tabulated quadrupole moment Q (Stone, IAEA, INDC(NDS)-0833, 2021). A site's number counts its element's sites in the structure's order.", "The gradients are those of the magnetic state, whose order, uneven filling of the orbitals or slight distortion can give a site a gradient or an asymmetry that the structure's symmetry forbids. Where it makes a site's atoms differ, the largest is given. An NQR line leaves out the hyperfine field of that order, which would split it.", "The remaining notes are on the crystal's structure and ground state.", "Without a U, r²SCAN can turn an insulating sulfide or selenide with moments into a metal, as r²SCAN did GaV₄S₈ in our tests, though most such metals had no gap in HSE06 either.", "r²SCAN can give a metal moments that are too large, or that the real one lacks, and can choose the wrong order."], "caution": "Some of these results are doubtful; see the notes after them.", "values": {"sites": {"Ca": {"Vzz_1e21_V_per_m2": -2.37, "asymmetry": 0.0, "isotope": "43Ca", "quadrupole_coupling_size_MHz": 2.33, "highest_NQR_line_MHz": 0.5}, "Mn1": {"Vzz_1e21_V_per_m2": 0.11, "asymmetry": 0.0, "Vzz_axis": "along c", "isotope": "55Mn", "quadrupole_coupling_size_MHz": 0.905, "highest_NQR_line_MHz": 0.272}, "Mn2": {"Vzz_1e21_V_per_m2": 0.49, "asymmetry": 0.59, "Vzz_axis": "along c", "isotope": "55Mn", "quadrupole_coupling_size_MHz": 3.9, "highest_NQR_line_MHz": 1.1}, "Se1": {"Vzz_1e21_V_per_m2": -3.96, "asymmetry": 0.0}, "Se2": {"Vzz_1e21_V_per_m2": -13.9, "asymmetry": 0.15}}}, "structure": {"cell": {"a": 7.333, "c": 20.862}, "sites": [["Ca", "3a", 0, 0, 0], ["Mn", "3b", 0, 0, 0.5], ["Mn", "9d", 0.5, 0, 0.5], ["Se", "6c", 0, 0, 0.2323], ["Se", "18h", 0.1627, 0.8373, 0.0988]], "relaxed_in": "r²SCAN", "starting_structure": "a calculated one from the Alexandria database"}, "ground_state": {"method": "r²SCAN", "program": "dft", "energy_above_hull_meV_per_atom": 57, "magnetic_order": "ferromagnetic", "kind_of_order_is_decided_in_this_method": false}, "notes_on_the_results": {"notes": ["At Mn1, a coarser mesh of k-points changes the gradient by 6%.", "At Mn2, a coarser mesh of k-points changes the gradient by 12%.", "By Löwdin's projections, Mn1's d orbitals hold 5.36 electrons, and dxy + dx²−y² − (dxz + dyz)/2 − dz² is +0.01, with z along the axis of Vzz; Mn2's d orbitals hold 5.38 electrons, and dxy + dx²−y² − (dxz + dyz)/2 − dz² is +0.01, with z along the axis of Vzz. These counts move charge from anions to cations, so they compare only between sites with like neighbours, and to about 0.03 electron. A positive imbalance makes Vzz more positive, but uneven p orbitals, which aren't counted, often outweigh it.", "At Ca, Se1 and Se2, a coarser mesh of k-points may change the gradient by up to a quarter, or by 0.04 × 10²¹ V/m² where it is small.", "The remaining notes are on the crystal's structure and ground state.", "The magnetic order is undecided, since the lowest states are too close to rank with confidence.", "The Mn ions lie on a symmetry axis and, by a rough count from the net moment, may have their d level partly filled, and no run started from a Jahn–Teller distortion that alternates from ion to ion. So r²SCAN could have missed a gap that needs such a distortion, or an order of the orbitals or charges."]}, "run_times": {"this_property": ["r²SCAN single point with electric field gradients, 2 runs (13 atoms, spin-polarised): 53 s (320 k-points) and 80 s (675 k-points) on 16 vCPUs (Intel Xeon).", "r²SCAN single point (13 atoms, 400 k-points, spin-polarised): 79 s on 16 vCPUs (AMD EPYC).", "Together these used 57 vCPU-minutes."]}}